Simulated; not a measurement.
{"subject": "Diffusion of one Al adatom on bare monoclinic HfO₂(-111)", "series": ["Adatoms on bare monoclinic HfO₂(-111), in which the adatom changes", "Al adatoms on bare faces of compounds and semiconductors, in which the substrate changes"], "substrate": "The cell has Hf₃₆O₇₂ and one adatom, in 11.87 × 12.09 Å at 114°, and is 24.3 Å high. The slab was cut from the bulk crystal, with 3 trilayers, of which the lowest is held. Its back is bare. Its lattice constants are r²SCAN+rVV10's. The clean slab was relaxed in each semilocal method, also from one random shake, which found nothing lower by over 0.02 eV.", "method": {"r²SCAN+rVV10": "Plane-wave PAW in the DFT code, with a cutoff of 570 eV (the middle of a smooth one), 2 × 2 k-points centred on Γ, Gaussian smearing of 0.01 eV extrapolated to zero, and a dipole correction. Spin is collinear, with a free moment. Each site and saddle is converged to 0.03 eV/Å on DFT's own forces, and each saddle's DFT curvature along its path is negative or nearly zero, unless a doubt says otherwise. Forces had an SCF tolerance of 1e-6 eV an atom, which is looser than the default. Each energy had the default, and the program's search for lower electronic states.", "rev-vdW-DF2": "Converged in the same way in the same cell, with a cutoff of 510 eV. Its points began at r²SCAN+rVV10's, and it had no search of its own for other sites or paths.", "PBEsol": "Converged in the same way in the same cell, with a cutoff of 510 eV. Its points began at r²SCAN+rVV10's, and it had no search of its own for other sites or paths.", "HSE06+D3(BJ)": "Single points on r²SCAN+rVV10's structures, at 510 eV, with the search for lower electronic states. D3 has its published weights, under which its coefficients can jump along a path, so the barriers are HSE06's without it. Only each route's highest saddle was repeated.", "search": "The learned potential PET-MAD-S v1.6.0, corrected to this case's 195 r²SCAN+rVV10 points, proposed the structures. From 31 unlike places it found 20 sites and traced 23 paths between sites. Exchange with the surface's atoms isn't covered. Every energy here is DFT's, but which sites a saddle joins, and the stability of each point in other directions, rest on that corrected potential. Its last rounds also let routes stop at minima beneath the surface that lie above the lowest site, and those then count among its sites.", "left_out": "The energies have no zero-point or thermal part, and no spin–orbit coupling. The cell is neutral, and the surface has no defects but those named."}, "known_errors": ["Against 87 measured barriers on flat faces, mostly of metals, r²SCAN+rVV10's median error is 26% (0.08 eV), more often too high than too low, which misses our mark of 20%. Between cases that share an adatom or a substrate and differ by over 0.1 eV, it has the right order in 169 of 186 pairs, with a mean error of 47% of the mean difference. The measurements have errors too, and those of different laboratories sometimes differ severalfold. Only 9 of them aren't on metals (Ge(001), Si(001), TiO2(110), graphene), and there the median error is 31% (0.09 eV), or 26% in PBEsol.", "Against 26 measured adsorption energies of metal atoms, nearly all on metals, r²SCAN+rVV10's median error is 26% (0.53 eV; always guessing the measured median gives 15%), and it binds too strongly in 21. That misses our mark of 10%.", "A harder search from other starts, begun on another potential, was made for 19 random cases of this sort (4 slower ones, on the less symmetric faces above all, had not ended, and may do worse). It changed 1 of 18 barriers by over 0.03 eV (+0.12 eV), and 3 more had a value in only one of the searches. Rearranged structures are only met by chance, and it met one over 0.1 eV below the usual search's lowest in 4 of those cases. In one its lowest site was 0.1 eV (3%) lower.", "Thicker or wider slabs of this sort weren't tried with an adatom."], "meanings": "An adsorption energy is from the clean slab and the free atom, and is negative where the atom binds. A barrier for hopping is the highest saddle on the lowest route that was found from the adatom's lowest site to a copy of it, less that site's energy. A structure counts as rearranged, and not as a site, if an atom of the slab has left its place, or if the adatom lies over 2 Å below where it would touch the slab from above (by covalent radii).", "energies_eV": {"barrier for hopping, in the easiest direction": {"r²SCAN+rVV10": 0.937, "rev-vdW-DF2": 0.794, "PBEsol": 0.887, "HSE06": 0.984}, "barrier for hopping, in any other direction": {"r²SCAN+rVV10": 1.142, "rev-vdW-DF2": 0.986, "PBEsol": 1.155, "HSE06": 1.167}, "adsorption energy": {"r²SCAN+rVV10": -2.528, "rev-vdW-DF2": -2.214, "PBEsol": -2.489, "HSE06+D3(BJ)": -2.511}}, "agreement_between_methods": ["The barrier for hopping spans 0.190 eV among these 4 methods, or 21% of their mean size.", "The adsorption energy spans 0.314 eV among these 4 methods, or 13% of their mean size.", "They agree on the sign of each energy that more than one of them gives."], "rates_per_second": {"about": "At 25, 100, 250 and 400 °C, for crossing one copy of that saddle from the site that its barrier counts from, by transition-state theory with no tunnelling or recrossing. Every method takes r²SCAN+rVV10's prefactors, which treat the adatom alone, on a held slab, as a quantum harmonic oscillator. The prefactors haven't been checked against measurements, and an error of 0.1 eV in a barrier changes a rate 49-fold at 25 °C and 5.6-fold at 400 °C.", "hopping, in the easiest direction": {"prefactor": "1.3e13, 1.3e13, 1.2e13, 1.2e13 (from vibrations of 6.4, 7.7 and 10.4 THz at the site, and 6.2 and 7.0 THz across the saddle)", "r²SCAN+rVV10": "1.9e-3, 2.8e0, 1.2e4, 1.2e6", "rev-vdW-DF2": "5.0e-1, 2.4e2, 2.7e5, 1.4e7", "PBEsol": "1.4e-2, 1.3e1, 3.5e4, 2.8e6", "HSE06": "3.1e-4, 6.5e-1, 4.1e3, 5.2e5", "fastest_over_slowest": "1.6e3, 3.7e2, 68, 26"}, "hopping, in any other direction": {"prefactor": "1.4e13, 1.3e13, 1.3e13, 1.3e13 (from vibrations of 6.4, 7.7 and 10.4 THz at the site, and 4.7 and 8.9 THz across the saddle)", "r²SCAN+rVV10": "6.8e-7, 5.0e-3, 1.3e2, 3.5e4", "rev-vdW-DF2": "3.0e-4, 6.3e-1, 4.0e3, 5.2e5", "PBEsol": "4.1e-7, 3.3e-3, 9.5e1, 2.8e4", "HSE06": "2.6e-7, 2.3e-3, 7.3e1, 2.3e4", "fastest_over_slowest": "1.1e3, 2.8e2, 55, 23"}}, "routes_in_r²SCAN+rVV10": {"barrier for hopping, in the easiest direction": "On the corrected potential the route has 8 moves, of 0.4, 0.4, 1.2, 2.2, 1.5, 2.2, 1.5 and 0.4 Å, and advances by (0.7, 7.4) Å.", "barrier for hopping, in any other direction": "On the corrected potential the route has 10 moves, of 0.4, 1.5, 2.2, 1.5, 1.4, 2.6, 2.2, 1.2, 0.4 and 0.4 Å, and advances by (-6.3, -3.7) Å."}, "sites_and_saddles_in_r²SCAN+rVV10": {"lowest site": {"nearest_neighbours_A": "1 O at 1.91, 1 O at 1.93, 1 Hf at 2.86, 1 Hf at 2.96", "height_over_the_clean_slab's_outermost_atom_A": 0.82, "most_displaced_atom_of_the_slab": "O, by 1.07 Å, with its neighbours 1 Al at 1.91, 1 Hf at 2.08, 1 Hf at 2.14 Å", "adatom's_Bader_charge_e": 0.88, "adatom's_Hirshfeld_moment_muB": 0.52, "cell's_moment_muB": 1.0, "highest_filled_and_lowest_empty_level_at_the_sampled_k_points_from_the_vacuum_eV": {"r²SCAN+rVV10": [-3.53, -2.83], "HSE06+D3(BJ)": [-3.65, -2.44]}, "atoms_around_the_adatom_A": "Al 0.00 0.00 0.00; O -1.31 1.12 -0.81; O 1.39 1.06 -0.81; Hf -0.31 -2.07 -1.94; Hf 0.13 2.36 -1.80; O 1.66 -1.26 -2.15; Hf 2.77 0.43 -2.31; Hf -2.87 0.78 -2.15; O -2.28 -1.22 -2.60; O 1.16 1.49 -3.32; O -1.60 -3.50 -1.23; O -1.60 2.28 -3.03; O 0.96 -3.65 -1.68"}, "saddle of the hop in the easiest direction": {"energy_over_the_lowest_site_eV": 0.937, "nearest_neighbours_A": "1 O at 2.13, 1 O at 2.22, 1 Hf at 2.81, 1 Hf at 2.82", "height_over_the_clean_slab's_outermost_atom_A": 0.87, "most_displaced_atom_of_the_slab": "O, by 0.19 Å", "adatom's_Bader_charge_e": 0.51, "adatom's_Hirshfeld_moment_muB": 0.32, "cell's_moment_muB": 1.0, "highest_filled_and_lowest_empty_level_at_the_sampled_k_points_from_the_vacuum_eV": {"r²SCAN+rVV10": [-4.73, -3.23], "HSE06+D3(BJ)": [-4.89, -2.97]}, "adatom's_rough_share_of_the_motion_along_the_path": 0.91, "atoms_around_the_adatom_A": "Al 0.00 0.00 0.00; O 0.13 0.89 -1.93; O -0.60 -1.37 -1.64; Hf 1.37 -0.93 -2.27; Hf -1.97 0.37 -1.99; O 0.26 3.37 -0.86; O -3.08 -1.23 -1.36; Hf 1.35 2.57 -2.29; O -2.50 2.41 -1.43; O 3.27 -1.35 -1.50; O 2.48 0.67 -3.00; Hf -1.91 -3.10 -1.77; O -0.40 -3.98 -0.87"}, "saddle of the hop in another direction": {"energy_over_the_lowest_site_eV": 1.142, "nearest_neighbours_A": "1 O at 1.90, 1 Hf at 2.88, 1 O at 2.92, 1 O at 3.20, 1 Hf at 3.38, 1 Hf at 3.39", "height_over_the_clean_slab's_outermost_atom_A": 1.24, "most_displaced_atom_of_the_slab": "O, by 0.40 Å", "adatom's_Bader_charge_e": 0.53, "adatom's_Hirshfeld_moment_muB": 0.42, "cell's_moment_muB": 1.0, "highest_filled_and_lowest_empty_level_at_the_sampled_k_points_from_the_vacuum_eV": {"r²SCAN+rVV10": [-4.01, -3.04], "HSE06+D3(BJ)": [-4.15, -2.7]}, "adatom's_rough_share_of_the_motion_along_the_path": 0.93, "atoms_around_the_adatom_A": "Al 0.00 0.00 0.00; O 0.21 -0.56 -1.80; Hf -1.18 1.30 -2.29; O -2.30 -0.42 -1.75; O 0.85 1.74 -2.55; Hf 2.04 -0.04 -2.69; Hf -1.23 -2.31 -2.15; O 0.29 -3.19 -1.26; O -1.77 3.29 -1.79"}, "other site 1": {"energy_over_the_lowest_site_eV": 0.105, "nearest_neighbours_A": "1 O at 1.85, 1 O at 2.12, 2 Hf at 2.90, 1 O at 3.04, 1 Hf at 3.28", "height_over_the_clean_slab's_outermost_atom_A": 0.69, "most_displaced_atom_of_the_slab": "O, by 0.28 Å", "adatom's_Bader_charge_e": 0.68, "adatom's_Hirshfeld_moment_muB": 0.24, "cell's_moment_muB": 1.0, "highest_filled_and_lowest_empty_level_at_the_sampled_k_points_from_the_vacuum_eV": {"r²SCAN+rVV10": [-4.14, -3.0]}, "atoms_around_the_adatom_A": "Al 0.00 0.00 0.00; O 0.15 1.73 -0.65; O -0.01 -0.42 -2.08; Hf 1.39 1.15 -2.27; Hf -2.01 -1.09 -1.79; O -2.56 1.07 -1.24; Hf 1.21 -2.25 -2.05; O -0.72 -2.80 -1.67; O 3.16 1.12 -1.18; Hf -1.36 2.86 -1.63; O 2.43 -0.69 -2.84; O -0.34 2.20 -3.19"}, "other site 2": {"energy_over_the_lowest_site_eV": 0.291, "nearest_neighbours_A": "1 O at 1.79, 1 Hf at 2.94", "height_over_the_clean_slab's_outermost_atom_A": 1.69, "most_displaced_atom_of_the_slab": "O, by 0.14 Å", "adatom's_Bader_charge_e": 0.62, "adatom's_Hirshfeld_moment_muB": 0.39, "cell's_moment_muB": 1.0, "highest_filled_and_lowest_empty_level_at_the_sampled_k_points_from_the_vacuum_eV": {"r²SCAN+rVV10": [-3.91, -2.77]}, "atoms_around_the_adatom_A": "Al 0.00 0.00 0.00; O 0.73 0.05 -1.63; Hf -0.99 1.02 -2.57; O -2.12 -1.00 -2.28; Hf 1.71 -0.81 -3.19; O 0.36 2.60 -2.63; O 0.50 -2.44 -2.77; O 0.02 0.08 -4.13; O -2.08 2.86 -2.18"}, "other site 3, beneath the surface": {"energy_over_the_lowest_site_eV": 3.621, "place": "beneath the surface", "nearest_neighbours_A": "1 O at 1.80, 1 O at 1.82, 1 O at 1.86, 1 O at 1.87, 1 O at 1.89, 1 O at 2.54, 1 Hf at 2.65, 1 O at 2.84, 1 Hf at 2.88, 1 Hf at 2.92, 1 Hf at 2.95, 1 Hf at 3.06", "height_over_the_clean_slab's_outermost_atom_A": -2.51, "most_displaced_atom_of_the_slab": "O, by 0.73 Å", "adatom's_Bader_charge_e": 2.57, "adatom's_Hirshfeld_moment_muB": 0.01, "cell's_moment_muB": 1.0, "highest_filled_and_lowest_empty_level_at_the_sampled_k_points_from_the_vacuum_eV": {"r²SCAN+rVV10": [-3.47, -2.81]}, "atoms_around_the_adatom_A": "Al 0.00 0.00 0.00; O 0.42 1.64 -0.61; O 1.53 -0.14 0.98; O -0.67 0.56 1.65; O 0.23 -0.72 -1.71; O -1.22 -1.41 0.26; O -2.19 0.59 -1.13; Hf 0.24 -1.78 1.95; O 1.17 -2.59 0.14; Hf 1.50 0.89 -2.29; Hf 0.36 2.43 1.57; Hf -1.87 -1.45 -1.76; Hf -2.73 0.54 1.27; O -1.66 2.56 0.62; Hf -1.31 2.58 -1.47; O 3.20 0.72 -1.05; Hf 1.27 -2.68 -1.91; O -0.32 1.65 -3.12; Hf 3.43 0.71 1.02; O 2.38 2.49 1.43; O -0.70 -3.23 -1.82; O 2.53 -1.01 -2.76; O 1.97 -2.33 2.66; Hf -2.69 -2.79 1.23; O -0.76 -3.54 2.03; O -3.91 -1.06 0.93; O 3.96 -1.26 0.53"}}, "clean_surface": {"band_edges_on_a_Γ_centred_2x2_mesh_from_the_vacuum_eV": {"r²SCAN+rVV10": [-6.84, -2.36], "HSE06+D3(BJ)": [-7.53, -1.91]}, "the_same_at_the_k_points_of_the_adatom's_runs,_which_can_miss_the_edges": {"r²SCAN+rVV10": [-6.84, -2.36], "HSE06+D3(BJ)": [-7.53, -1.91]}}, "free_atom": {"moment_muB": {"r²SCAN+rVV10": 1.0, "rev-vdW-DF2": 1.0, "PBEsol": 1.0, "HSE06+D3(BJ)": 1.0}}, "run_times": ["r²SCAN+rVV10 relaxation of a clean slab (108 atoms): 314 s on 16 vCPUs (AMD EPYC).", "search for sites and paths on the learned potential PET-MAD-S v1.6.0 (109 atoms): 1,835 s on 16 vCPUs (AMD EPYC).", "r²SCAN+rVV10 single points that steer the search in the DFT code, 34 runs (109 atoms): 85 to 924 s each on 16 vCPUs (AMD EPYC, AMD EPYC 9755, Intel Xeon, Intel Xeon 6975P-C).", "search for sites and paths on the learned potential PET-MAD-S v1.6.0, corrected to the DFT points so far, 10 runs (109 atoms): 3,084 to 18,155 s each on 16 vCPUs (AMD EPYC, Intel Xeon).", "r²SCAN+rVV10 points that settle a minimum, and its search for lower states, in the DFT code, 2 runs (109 atoms): 720 to 2,968 s each on 16 vCPUs (AMD EPYC, Intel Xeon).", "r²SCAN+rVV10 points that settle a saddle, and its search for lower states, in the DFT code, 10 runs (109 atoms): 998 to 5,176 s each on 16 vCPUs (AMD EPYC, Intel Xeon).", "r²SCAN+rVV10 points that settle a minimum, and its search for lower states, in the DFT code, 2 runs (109 atoms): 103 to 173 s each on one H100.", "r²SCAN+rVV10 points that settle a saddle, and its search for lower states, in the DFT code, 3 runs (109 atoms): 61 to 63 s each on one H100.", "r²SCAN+rVV10 single points that steer the search in the DFT code, 2 runs (109 atoms): 20 to 26 s each on one H100.", "r²SCAN+rVV10 single point of a clean slab, with the search for lower states, in the DFT code (108 atoms): 227 s on 16 vCPUs (AMD EPYC).", "r²SCAN+rVV10 states of a free atom in the DFT code (1 atoms): 332 s on 8 vCPUs (AMD EPYC).", "r²SCAN+rVV10 single point of a clean slab, for its band edges, in the DFT code (108 atoms): 9 s on one H200.", "r²SCAN+rVV10 single points for the adatom's vibrations in the DFT code, 3 runs (109 atoms): 36 to 47 s each on one H100.", "rev-vdW-DF2 relaxation of a clean slab, 2 runs (108 atoms): 100 to 185 s each on 16 vCPUs (AMD EPYC, Intel Xeon 6975P-C).", "rev-vdW-DF2 single point of a clean slab, with the search for lower states, in the DFT code (108 atoms): 292 s on 16 vCPUs (Intel Xeon).", "rev-vdW-DF2 states of a free atom in the DFT code (1 atoms): 164 s on 8 vCPUs (AMD EPYC).", "rev-vdW-DF2 points that settle a minimum, and its search for lower states, in the DFT code, 3 runs (109 atoms): 43 to 49 s each on one H100.", "rev-vdW-DF2 points that settle a saddle, and its search for lower states, in the DFT code, 3 runs (109 atoms): 55 to 71 s each on one H100.", "PBEsol relaxation of a clean slab, 2 runs (108 atoms): 100 to 491 s each on 16 vCPUs (Intel Xeon, Intel Xeon 6975P-C).", "PBEsol single point of a clean slab, with the search for lower states, in the DFT code (108 atoms): 836 s on 16 vCPUs (Intel Xeon).", "PBEsol states of a free atom in the DFT code (1 atoms): 78 s on 8 vCPUs (AMD EPYC).", "PBEsol points that settle a minimum, and its search for lower states, in the DFT code, 3 runs (109 atoms): 42 to 76 s each on one H100.", "PBEsol points that settle a saddle, and its search for lower states, in the DFT code, 3 runs (109 atoms): 50 to 70 s each on one H100.", "HSE06+D3(BJ) single point of a clean slab, with the search for lower states, in the DFT code (108 atoms): 1,748 s on 32 vCPUs (AMD EPYC).", "HSE06+D3(BJ) states of a free atom in the DFT code (1 atoms): 80 s on 8 vCPUs (AMD EPYC).", "HSE06+D3(BJ) single point of a clean slab, for its band edges, in the DFT code (108 atoms): 179 s on 32 vCPUs (AMD EPYC).", "HSE06+D3(BJ) single points, with the search for lower states, in the DFT code (109 atoms): 238 s on one H100."]}